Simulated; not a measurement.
{"formula": "TiTa2W8", "space_group": "C2/m", "property": "relaxed structure and formation energy", "method": {"name": "r²SCAN", "program": "dft", "known_error": "On alloys and other crystals with few anions or none in our tests, it missed measured formation enthalpies by 0.05 eV per atom and volumes by 1.5% on average. Its competing phases and elements may have used any of our builds. Put on one zero, their energies agreed within 0.13 meV per atom in nine of ten, but about one magnetic run in fifty ended in another state."}, "notes": ["A learned potential took the relaxation's first steps, and DFT finished it. No distortion of lower symmetry was looked for, except any that an order of spins or orbitals brings, so the crystal may be unstable against one.", "The values with spin–orbit coupling rest on a further run, with no atom moved. All the others leave it out.", "The hull is built from a list of measured and predicted phases of these elements, in the same method. Most of those were relaxed by a learned potential and then loosely by DFT, which in a few left the potential's cell as it was.", "In our tests the cohesive energies of 22 transition metals missed by 0.4 eV per atom on average, and a compound carries its elements' errors in proportion.", "The states at the Fermi level are averaged over about 0.1 eV.", "A label such as W1 counts that element's sites, in the structure's order.", "The formation energy is relative to ω-Ti (lower in r²SCAN than its usual form), bcc Ta and bcc W.", "Our list of phases has no other structure of this formula, so none was compared."], "structure": {"cell": {"a": 16.256, "b": 3.178, "c": 7.155, "beta": 105.61}, "sites": [["Ti", "2a", 0, 0, 0], ["Ta", "4i", 0.2728, 0, 0.3587], ["W", "4i", 0.0889, 0, 0.4503], ["W", "4i", 0.1796, 0, 0.9126], ["W", "4i", 0.3645, 0, 0.8195], ["W", "4i", 0.4541, 0, 0.2759]], "relaxed_in": "r²SCAN", "before_relaxation": {"source": "a calculated one from the Alexandria database", "space_group": "C2/m", "cell": {"a": 16.338, "b": 3.197, "c": 7.175, "beta": 105.49}, "sites": [["Ti", "2a", 0, 0, 0], ["Ta", "4i", 0.2728, 0, 0.3586], ["W", "4i", 0.089, 0, 0.4508], ["W", "4i", 0.1796, 0, 0.9124], ["W", "4i", 0.3647, 0, 0.8198], ["W", "4i", 0.4543, 0, 0.2755]]}}, "values": {"formation_energy_eV_per_atom": -0.072, "energy_above_hull_meV_per_atom": 32, "cohesive_energy_eV_per_atom": 7.74, "band_gap_eV": 0.0, "states_at_fermi_level_per_eV_per_atom": 0.49, "unenhanced_sommerfeld_coefficient_mJ_per_K2_per_mol_of_atoms": 1.16, "density_g_per_cm3": 17.54, "volume_Å3_per_atom": 16.18, "magnetic_order": "none", "formation_energy_with_spin_orbit_eV_per_atom": -0.066, "band_gap_with_spin_orbit_eV": 0.0, "states_at_fermi_level_with_spin_orbit_per_eV_per_atom": 0.49, "dimensions_of_bonding": 3, "is_polar": false, "nearest_neighbours_Å": {"W–W": 2.72, "Ti–W": 2.74, "Ta–W": 2.76}, "neighbours": {"Ti": "12 W (8 at 2.74 to 2.79 and 4 at 3.15 to 3.16 Å) and 2 Ti at 3.18 Å", "Ta": "10 W (6 at 2.76 to 2.79 and 4 at 3.14 to 3.23 Å) and 4 Ta (2 at 2.82 and 2 at 3.18 Å)", "W1": "10 W (6 at 2.72 to 2.76 and 4 at 3.16 to 3.24 Å), 3 Ta (2 at 2.79 and 1 at 3.23 Å) and 1 Ti at 3.16 Å", "W2": "10 W (6 at 2.73 to 2.79 and 4 at 3.18 to 3.25 Å), 3 Ta (2 at 2.77 and 1 at 3.14 Å) and 1 Ti at 3.15 Å", "W3": "9 W (4 at 2.73 to 2.76 and 5 at 3.18 to 3.25 Å), 2 Ti at 2.74 Å and 3 Ta (2 at 2.76 and 1 at 3.23 Å)", "W4": "11 W (6 at 2.72 to 2.75 and 5 at 3.15 to 3.20 Å), 2 Ti at 2.79 Å and 1 Ta at 3.16 Å"}, "lowest_mixture_of_other_formulas": [{"formula": "TaW2", "space_group": "I4/mmm", "share_of_atoms": 0.545, "formation_energy_eV_per_atom": -0.119, "structure_is_from": "OQMD"}, {"formula": "TiW4", "space_group": "R-3m", "share_of_atoms": 0.455, "formation_energy_eV_per_atom": -0.085, "structure_is_from": "our own calculations"}], "energy_above_that_mixture_meV_per_atom": 32}, "notes_on_the_results": {"notes": ["The relaxed crystal is itself among the listed phases, one from Alexandria.", "No lower state came from starting with parallel or opposed spins."]}, "run_times": {"relaxation_and_ground_state": ["The learned potential PET-MAD, first guess at the structure, which DFT may not use (11 atoms): 14 s on 4 vCPUs (AMD EPYC).", "r²SCAN single point, 2 runs (spin-polarised): 3 s (11 atoms, 60 k-points) and 4 s (22 atoms, 96 k-points, light settings) on one H100 GPU.", "r²SCAN single point, 3 runs: from 6 s (11 atoms, 192 k-points, spin-polarised, light settings) to 36 s (22 atoms, 96 k-points, spin-polarised, light settings) on 16 vCPUs (AMD EPYC), summing to 69 s.", "r²SCAN single point, 5 runs (light settings): from 15 s (11 atoms, 192 k-points, spin-polarised) to 4.0 min (22 atoms, 96 k-points, spin-polarised) on 4 vCPUs, summing to 5.6 min.", "r²SCAN relaxation (11 atoms, 240 k-points, 5 steps): 27 s on 4 vCPUs (AMD EPYC 9R45).", "r²SCAN relaxation (11 atoms, 560 k-points, 5 steps): 16 s on 16 vCPUs (AMD EPYC).", "r²SCAN single point with band energies (11 atoms, 288 k-points, bands at 386 k-points): 22 s on 16 vCPUs (AMD EPYC).", "r²SCAN single point with density of states (11 atoms, 108 k-points, 864-point k-mesh for the density of states): 7 s on 16 vCPUs (AMD EPYC).", "r²SCAN+SOC single point with density of states (11 atoms, 108 k-points, 864-point k-mesh for the density of states): 4 s on one H100 GPU.", "Together these used 56 vCPU-minutes and 10 s of an H100."]}}